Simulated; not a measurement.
{"formula": "Ni12ZnGe3", "space_group": "P4/mmm", "property": "magnetic ground state among collinear orders", "method": {"name": "r²SCAN", "program": "dft", "known_error": "On metals of V to Ni other than oxides and halides in our tests, it told rightly whether a magnet has a net moment or is an antiferromagnet in 82 of 96, made strong magnets' net moments 14% too large on average, and gave moments to 13 of 22 that have no magnetic order. Its competing phases and elements may have used any of our builds. Put on one zero, their energies agreed within 0.13 meV per atom in nine of ten, but about one magnetic run in fifty ended in another state."}, "notes": ["The moments are spins alone, and a site's is that within a sphere whose radius is about 0.4 of its atom's shortest bond.", "A label such as Ni1 counts that element's sites, in the structure's order.", "Moments that are too large can reverse the polarisation's sign, as they do in iron.", "In our tests r²SCAN made most magnetic metals' net moments too large, a few by over half. A weak moment can be several times too large, and even a large one may not be real."], "caution": "Some of these results are doubtful; see the notes after them.", "structure": {"cell": {"a": 3.533, "c": 14.145}, "sites": [["Ni", "1a", 0, 0, 0], ["Ni", "1b", 0, 0, 0.5], ["Ni", "2g", 0, 0, 0.2516], ["Ni", "4i", 0, 0.5, 0.1256], ["Ni", "4i", 0, 0.5, 0.375], ["Zn", "1c", 0.5, 0.5, 0], ["Ge", "1d", 0.5, 0.5, 0.5], ["Ge", "2h", 0.5, 0.5, 0.2478]], "relaxed_in": "r²SCAN", "starting_structure": "a calculated one, made by putting other elements into a structure from the Materials Project or the Crystallography Open Database and relaxing it with the learned potential PET-OMat"}, "values": {"magnetic_order": "ferromagnetic", "kind_of_order_is_decided_in_this_method": false, "net_moment_μB_per_formula_unit": 2.53, "magnetisation_T": 0.17, "site_moments_μB": {"Ni1": 0.53, "Ni2": 0.1, "Ni3": 0.2, "Ni4": 0.36, "Ni5": 0.14}, "spin_polarisation_at_fermi_level_percent": -67, "list_of_orders": [{"order": "parallel spins", "energy_meV_per_magnetic_atom": 0}, {"order": "spins opposed in none of the Ni1–Ni1 pairs at 3.53 Å and all of the Ni3–Ni3 pairs at 7.03 Å", "energy_meV_per_magnetic_atom": 1.8}, {"order": "spins opposed in all of the Ni1–Ni1 pairs at 3.53 Å (0.2 μB on only 1/7 of the Ni)", "energy_meV_per_magnetic_atom": 35}]}, "ground_state": {"method": "r²SCAN", "program": "dft", "energy_above_hull_meV_per_atom": 6}, "notes_on_the_results": {"notes": ["By their coarse meshes of k-points, the list's energies can be several meV off.", "The polarisation is averaged over about 0.1 eV, and is negative since it favours the minority spin.", "The magnetic order is undecided, since the lowest states are too close to rank with confidence. One of them has opposed spins and no net moment, and the values are for another.", "This is the lowest state found from 43 collinear starts. The list's distances and energies, per magnetic atom, are from rougher runs with fewer k-points, on the structure relaxed from parallel spins. With the full k-points, and relaxed only where that promised a gain, the best other state lies 1.6 meV per magnetic atom higher. The list leaves out further states, from +35 up. The atoms that count as magnetic here are 5/12 of the Ni."]}}